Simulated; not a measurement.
{"formula": "Rb3ScAs2", "space_group": "Ibam", "property": "band gap under pressure", "method": {"name": "r²SCAN+rVV10, from cells of slightly less and more volume with the shape and atoms relaxed, at 0 K", "program": "dft", "known_error": "In our tests of r²SCAN on nine mostly stiff crystals without moments, the gap's dE/d ln V was on average 1.0 eV from the measured one and its dE/dP 7 meV per GPa, though a soft crystal's error per GPa can be many times that."}, "caution": "The crystal's structure or ground state is in some doubt; see the notes after the results.", "structure": {"cell": {"a": 8.175, "b": 15.243, "c": 6.983}, "sites": [["Rb", "4a", 0, 0, 0.25], ["Rb", "8j", 0.2161, 0.3145, 0], ["Sc", "4b", 0.5, 0, 0.25], ["As", "8j", 0.1802, 0.5924, 0]], "relaxed_in": "r²SCAN+rVV10", "starting_structure": "a guess, made by putting other elements into another crystal's structure, and relaxing or resizing it with learned potentials"}, "values": {"gap_slope_with_pressure_meV_per_GPa": 162, "gap_slope_with_log_volume_eV": -2.98, "least_direct_gap_slope_with_log_volume_eV": -2.98, "hydrostatic_bulk_modulus_GPa": 18.4}, "ground_state": {"method": "r²SCAN+rVV10", "program": "dft", "energy_above_hull_meV_per_atom": 0, "band_gap_eV": 0.97, "magnetic_order": "none"}, "notes_on_the_results": {"notes": ["With 2% less and more volume (steps of 0.02 in ln V), and the shape and atoms relaxed, the pressure changes by +0.38 and −0.36 GPa, which is a bulk modulus of 18.4 GPa. Each 1% of volume changes a by 0.48%, b by 0.30% and c by 0.23%.", "The r²SCAN+rVV10 gap changes by +61 meV when squeezed and by −59 meV when stretched, so dE/d ln V is −2.98 eV and dE/dP is 162.3 meV per GPa.", "The gap stays direct, so the least direct gap has nearly the same slope.", "The remaining notes are on the crystal's structure and ground state.", "At its size, the gap in r²SCAN+rVV10 is typically 20 to 40% too narrow, by our tests, and can be under half the real one."]}, "run_times": {"this_property": ["r²SCAN+rVV10 relaxation in a fixed cell, 6 runs (12 atoms, 96 k-points): from 10 s (1 step) to 22 s (3 steps) on 16 vCPUs (Intel Xeon), summing to 1.8 min.", "r²SCAN+rVV10 single point with band energies, 3 runs (12 atoms): from 7 s (24 k-points, bands at 25 k-points) to 14 s (48 k-points, bands at 25 k-points) on 16 vCPUs (Intel Xeon), summing to 31 s.", "Together these used 36 vCPU-minutes."]}}